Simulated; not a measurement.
{"formula": "C12H8FeN10", "space_group": "C2/m", "property": "surface energy and band edges", "of": {"face": "(2 0 -1)", "termination": "H, with H (out of NH) at 0.50 Å, C at 1.00 Å, C (out of CH) at 1.28 Å, H at 1.96 Å, half a plane of C at 2.09 Å, C at 2.61 Å, H (out of CH) at 2.91 Å, N at 3.36 Å, N at 3.47 Å, N (out of NH) at 3.63 Å, 2 C at 3.75 Å, 2 N at 4.00 Å and Fe at 4.85 Å beneath it as cut"}, "method": {"name": "r²SCAN+rVV10 on a slab, with HSE06 for the band edges that are marked so", "program": "dft", "known_error": "In our tests on ten faces, ionisation energies were on average 0.4 eV off in HSE06 and 0.8 in r²SCAN, and up to 1.1 and 1.7 too low (MgO), and seven faces' affinities 0.3 and 0.4 eV off on average, and up to 0.9 and 1.2; the surface energy is untested."}, "notes": ["The band edges are the crystal's own, and leave out the face's states in the gap.", "Layers, chains or molecules can stay where the learned potential left them, with forces under the limit, so the outer atoms' moves are unsure.", "The cut isn't flat, but goes round some atoms.", "The cut breaks no bond between nearest neighbours.", "The slab is bare and stoichiometric. A learned potential (PET-OMat) chose its cut and starting positions, from which r²SCAN+rVV10 relaxed it, with its middle held. A reconstruction may have been missed.", "The remaining notes are on the crystal's structure and ground state.", "The gap in r²SCAN+rVV10 is typically 20 to 30% too narrow, by our tests."], "caution": "Some of these results are doubtful; see the notes after them.", "structure": {"cell": {"a": 16.373, "b": 7.068, "c": 6.186, "beta": 106.56}, "sites": [["Fe", "2a", 0, 0, 0], ["C", "4i", 0.1249, 0, 0.7529], ["C", "4i", 0.2048, 0, 0.7173], ["C", "4i", 0.2586, 0, 0.1149], ["C", "4i", 0.2746, 0, 0.9059], ["C", "8j", 0.0541, 0.3427, 0.3058], ["N", "4i", 0.114, 0, 0.9596], ["N", "4i", 0.1809, 0, 0.1418], ["N", "4i", 0.4187, 0, 0.5894], ["N", "8j", 0.0336, 0.1967, 0.2207], ["H", "4i", 0.0673, 0, 0.6141], ["H", "4i", 0.2092, 0, 0.5454], ["H", "4i", 0.3101, 0, 0.2708], ["H", "4i", 0.3393, 0, 0.895]], "relaxed_in": "r²SCAN+rVV10", "starting_structure": "a measured one from the Crystallography Open Database", "slab": {"atoms": 93, "thickness_A": 16.7, "surface_cell": {"a": 7.07, "b": 9.43, "gamma": 112.0}}}, "values": {"surface_energy_J_per_m2": 0.2, "ionisation_energy_eV": 3.25, "electron_affinity_eV": 1.66, "ionisation_energy_hse06_eV": 3.98, "electron_affinity_hse06_eV": 1.07, "gap_at_face_eV": 1.32, "empty_surface_states_below_conduction_bottom_eV": 0.27, "tensile_surface_stress_averaged_over_directions_N_per_m": -0.1, "outer_atoms_move_out_from_slab_middle_A": {"H": -0.03}}, "ground_state": {"method": "r²SCAN+rVV10", "program": "dft", "energy_above_hull_meV_per_atom": 322, "magnetic_order": "none"}, "notes_on_the_results": {"notes": ["The band edges in HSE06 rest on its gap for the crystal, of 2.90 eV. If this gap lies between the filled and the empty d levels of Fe, HSE06 may overstate it, since in pyrite it sets such levels over 1 eV farther apart than GW does (Zhang and Jiang, 2021, Front. Chem. 9, 747972).", "The remaining notes are on the crystal's structure and ground state.", "Its volume ends 12% smaller than in the measured structure from which it began. The calculation leaves out thermal and zero-point expansion.", "An atom of Fe has a shortest bond of 1.92 Å, against 2.15 in the starting structure. So it may have ended in a lower spin state than the real crystal's, and then the structure, moments and gap aren't the real one's."]}, "run_times": {"this_property": ["The learned potential PET-OMat, first guess at the structure, which DFT may not use (31 atoms): 12 s on 4 vCPUs (AMD EPYC).", "The learned potential PET-OMat, screening and relaxations of candidate slabs, 4 runs: from 5.2 min (at most 128 atoms, 1 face) to 16 min (at most 128 atoms, 12 faces) on 16 vCPUs, summing to 42 min.", "r²SCAN+rVV10 relaxation in a fixed cell, 6 runs (9 k-points, cell with vacuum): from 26 s (62 atoms, 8 steps) to 62 s (93 atoms, 16 steps) on 16 vCPUs (AMD EPYC), summing to 4.7 min.", "r²SCAN+rVV10 single point, 12 runs: from 6 s (31 atoms, 48 k-points) to 22 s (93 atoms, 12 k-points, cell with vacuum) on 16 vCPUs (AMD EPYC), summing to 2.6 min.", "r²SCAN+rVV10 single point with band energies, 5 runs: from 6 s (31 atoms, 32 k-points, bands at 1 k-point) to 39 s (93 atoms, 9 k-points, bands at 15 k-points, cell with vacuum) on 16 vCPUs (AMD EPYC), summing to 1.9 min.", "HSE06 single point with band energies (31 atoms, 32 k-points, bands at 2 k-points): 22 s on 16 vCPUs (AMD EPYC).", "HSE06 single point, 3 runs (62 atoms, 4 k-points, cell with vacuum): 29 to 42 s each on 16 vCPUs (AMD EPYC), summing to 1.8 min.", "Together these used 14 vCPU-hours.", "These runs were for 3 cuts of its faces together."]}}